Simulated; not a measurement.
{"formula": "Y6ZnIn5", "space_group": "Cmmm", "property": "optical response and colour of a metal", "method": {"name": "r²SCAN", "program": "dft", "known_error": "In our tests on 21 metals, its reflectance near 633 nm missed the measured one by 4 percentage points in the median, but by 19 to 28 in copper, TiN and AuAl₂, and in an earlier test by 38 in VN."}, "notes": ["The spectrum is that of independent particles, without local fields or spin–orbit coupling. The free electrons' damping isn't calculated, but taken as 0.1 eV. The transitions between bands are smeared by 0.1 eV, and their lifetimes, which would smooth peaks and dips, are left out.", "A reflectance is a flat surface's at normal incidence, and the colour is that of its mirror reflection in daylight. They and ε are means over polarisations. The film is free-standing and has that mean ε, and the sunlight is AM1.5G. The sphere is far smaller than the wavelength, and a value for a range is a mean over photon energy.", "The lowest plasmon is taken as the first energy at which ε₁ rises through zero with an ε₂ under 2, or under 5 if that zero is sharp. The strongest peak of energy loss can lie far higher. Over 8 eV ε₁ often grazes zero, so the plasmon can be many eV wide, and another zero could have counted. Its energy hasn't been tested against measurement."], "structure": {"cell": {"a": 5.265, "b": 15.799, "c": 7.448}, "sites": [["Y", "4k", 0, 0, 0.2436], ["Y", "8n", 0, 0.3365, 0.246], ["Zn", "2b", 0.5, 0, 0], ["In", "2c", 0.5, 0, 0.5], ["In", "4i", 0, 0.1659, 0], ["In", "4j", 0, 0.1682, 0.5]], "relaxed_in": "r²SCAN", "starting_structure": "a guess, made by putting other elements into a known structure and scaling its cell"}, "values": {"unscreened_plasma_energy_of_free_electrons_eV": 3.14, "least_unscreened_plasma_energy_over_polarisations_eV": 2.88, "polarisation_of_plasmon_and_onset": "along c", "lowest_plasmon_eV": 12.52, "interband_onset_eV": null, "reflectance_percent": {"450 nm": 60, "550 nm": 58, "633 nm": 60, "650 nm": 61}, "permittivity_at_633_nm": {"ε1": -3.5, "ε2": 25}, "interband_ε2": {"0.5 eV": 8.7, "0.75 eV": 13, "1 eV": 28, "1.25 eV": 41, "1.5 eV": 38, "2 eV": 25, "3 eV": 12, "5 eV": 5.6}, "plasmonic_quality_−ε1/ε2_at_633_nm": 0.14, "colour_CIELAB": {"L*": 81, "a*": 1, "b*": -1, "C*": 2}, "sunlight_absorbed_by_an_opaque_piece_percent": 41, "daylight_through_a_10_nm_film_percent": 19, "width_of_hyperbolic_range_eV": 0.0, "absorption_of_a_small_sphere_in_water_um2_per_um3": {"400 to 700 nm": 14, "700 to 1350 nm": 3.3}, "mean_interband_ε2_from_800_to_2500_nm": 27}, "ground_state": {"method": "r²SCAN", "program": "dft", "energy_above_hull_meV_per_atom": 28, "magnetic_order": "none"}, "notes_on_the_results": {"notes": ["The free electrons' plasma energy is 3.14 eV (2.9 along a, 3.2 along b and 3.3 along c). The plasmon is given for light polarised along c, where the crystal conducts best. That polarisation's ε₁ first rises through zero at 0.55 eV, but with an ε₂ of 14 that is too damped to count as a plasmon. The lowest zero that is sharp, or has little loss, is the plasmon at 12.52 eV.", "Up to 8 eV, the mean ε₂ of the transitions between bands has local peaks of 41 at 1.3 eV and 8.5 at 6.0 eV. For light polarised along c, the ε₂ of the transitions between bands is already over 1 at 0.3 eV, the lowest energy that is looked at, so no onset is given. A clear window, in which it stays under 1 just above the plasmon, is looked for only where the plasmon lies under 5 eV.", "Between 0.5 and 5 eV, a small sphere of it in water absorbs with its most prominent peak at 4.44 eV, where its cross-section for each volume is 98 μm² per μm³ and ε is −2.6 + 4.5i. The sphere's plasmon needs ε₁ near −3.5 and a small ε₂.", "From 5.77 eV to 5.89 eV, ε₁ is negative for one polarisation and positive for another. But to count as hyperbolic it has to be larger in size than ε₂ in both, and no such range is 0.05 eV wide. Within that stretch it comes nearest at 5.84 eV, where ε is −0.21 + 6.6i along a, 0.11 + 6.7i along b and −0.24 + 7.0i along c."]}, "run_times": {"this_property": ["r²SCAN single point with independent-particle optics (12 atoms, 192 k-points, 96-point k-mesh for the optics, 190 bands, k·p interpolation between the k-points): 3.4 min on 4 vCPUs (Intel Xeon)."]}}